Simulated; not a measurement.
{"formula": "Ba3BN3", "space_group": "P4/mmm", "property": "electric field gradients and quadrupole couplings", "method": {"name": "r²SCAN", "program": "dft", "known_error": "In our tests on 74 crystals, 83 quadrupole couplings of various elements lay typically 10% from the measured ones, and within 25% four times in five, though small ones can be far off."}, "notes": ["The gradients are for atoms at rest. Vzz is the tensor's principal value of largest size. A coupling is the size of eQVzz/h, for the isotope's tabulated quadrupole moment Q (Stone, IAEA, INDC(NDS)-0833, 2021). A site's number counts its element's sites in the structure's order."], "values": {"sites": {"Ba1": {"Vzz_1e21_V_per_m2": 16.5, "asymmetry": 0.0, "isotope": "137Ba", "quadrupole_coupling_size_MHz": 94.2, "highest_NQR_line_MHz": 47.1}, "Ba2": {"Vzz_1e21_V_per_m2": 6.84, "asymmetry": 0.0, "isotope": "137Ba", "quadrupole_coupling_size_MHz": 39.0, "highest_NQR_line_MHz": 19.5}, "B": {"Vzz_1e21_V_per_m2": -3.44, "asymmetry": 0.0, "Vzz_axis": "along c (towards a neighbouring N)", "isotope": "11B", "quadrupole_coupling_size_MHz": 3.37, "highest_NQR_line_MHz": 1.69}, "N1": {"Vzz_1e21_V_per_m2": -1.82, "asymmetry": 0.0, "isotope": "14N", "quadrupole_coupling_size_MHz": 0.899, "highest_NQR_line_MHz": 0.674}, "N2": {"Vzz_1e21_V_per_m2": -0.79, "asymmetry": 0.0, "isotope": "14N", "quadrupole_coupling_size_MHz": 0.39, "highest_NQR_line_MHz": 0.293}}}, "structure": {"cell": {"a": 4.127, "c": 8.67}, "sites": [["Ba", "1a", 0, 0, 0], ["Ba", "2h", 0.5, 0.5, 0.29], ["B", "1b", 0, 0, 0.5], ["N", "1c", 0.5, 0.5, 0], ["N", "2g", 0, 0, 0.3439]], "relaxed_in": "r²SCAN", "starting_structure": "a calculated one from the Open Quantum Materials Database"}, "ground_state": {"method": "r²SCAN", "program": "dft", "energy_above_hull_meV_per_atom": 8, "magnetic_order": "none"}, "notes_on_the_results": {"notes": ["By Löwdin's projections, B's p orbital along the axis of Vzz holds 0.81 electrons, and the two across it 0.68 each on average. These counts move charge from anions to cations, so they compare only between sites with like neighbours, and to about 0.03 electron. In our tests an imbalance of under 0.2 electron followed the gradient poorly.", "The remaining notes are on the crystal's structure and ground state.", "At its size, the gap in r²SCAN is typically 20 to 40% too narrow, by our tests, and can be under half the real one."]}, "run_times": {"this_property": ["r²SCAN single point with electric field gradients (7 atoms, 294 k-points): 6 s on 4 vCPUs (AMD EPYC).", "r²SCAN single point (7 atoms, 294 k-points): 5 s on 4 vCPUs (AMD EPYC).", "Together these used 44 vCPU-seconds."]}}